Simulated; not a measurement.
{"formula": "ZnIrF6", "space_group": "P-31c", "property": "infrared spectrum", "method": {"name": "r²SCAN, from the harmonic vibrations at Γ and the Born charges, with those charges from Berry phases, and with the electronic permittivity in HSE06", "program": "dft", "known_error": "In our tests of r²SCAN on 200 measured infrared and Raman lines of 41 crystals, half of the frequencies were within 1.6% and nine in ten within 7%, soft ones worst, but no intensity was compared with a measurement; none of those tests was on a magnet."}, "notes": ["In our tests HSE06's electronic permittivity was 5% below the measured one in MnO, and 7 to 25% below PBEsol+U's in four oxides.", "By symmetry, the optical modes are 3A1g + 7Eg, seen in Raman spectra alone; 4A2u + 8Eu, seen in infrared spectra alone; and 4A1u + 4A2g, seen in neither.", "Only a few kinds of bond are examined in naming a mode's motion, so it may also stretch others.", "The lines are at their harmonic, transverse frequencies. Stability away from Γ wasn't calculated. Intensities are areas, averaged over directions and for a mole of the formula as it's written. A relative one has the largest as 100, and is null where symmetry forbids the line. Brackets give the direction of the field that is absorbed. Only the main shares of the kinetic energy are given.", "The values leave out spin–orbit coupling.", "The remaining notes are on the crystal's structure and ground state.", "With spin–orbit coupling a gap in r²SCAN is usually too narrow, so it needn't be nearer the real one than the gap without.", "The magnetic orders were compared without spin–orbit coupling, which is strong on Ir, and can change which is lowest.", "r²SCAN can choose the wrong magnetic order, or give one to a crystal that really has none."], "caution": "Some of these results are doubtful; see the notes after them.", "values": {"infrared_active_lines": 12, "strongest_line_cm-1": 521, "its_intensity_km_per_mol": 731, "total_intensity_km_per_mol": 2139, "highest_polar_longitudinal_frequency_cm-1": 650, "lines": [{"frequency_cm-1": 79, "symmetry": "Eu (⊥ c)", "relative_intensity": 0, "raman_active": false, "kinetic_energy": "Ir 65%, F 35%"}, {"frequency_cm-1": 90, "symmetry": "Eg", "relative_intensity": null, "raman_active": true, "kinetic_energy": "F 59%, Zn 41%"}, {"frequency_cm-1": 123, "symmetry": "A1u", "relative_intensity": null, "raman_active": false, "kinetic_energy": "Ir 74%, F 26%"}, {"frequency_cm-1": 126, "symmetry": "Eg", "relative_intensity": null, "raman_active": true, "kinetic_energy": "F 100%"}, {"frequency_cm-1": 135, "symmetry": "A2g", "relative_intensity": null, "raman_active": false, "kinetic_energy": "Zn 52%, F 48%"}, {"frequency_cm-1": 166, "symmetry": "Eu (⊥ c)", "relative_intensity": 19, "raman_active": false, "kinetic_energy": "Zn 53%, F 38%"}, {"frequency_cm-1": 173, "symmetry": "Eg", "relative_intensity": null, "raman_active": true, "kinetic_energy": "F 60%, Zn 40%"}, {"frequency_cm-1": 181, "symmetry": "A2u (∥ c)", "relative_intensity": 17, "raman_active": false, "kinetic_energy": "Zn 68%, F 26%"}, {"frequency_cm-1": 191, "symmetry": "Eg", "relative_intensity": null, "raman_active": true, "kinetic_energy": "F 100%", "motion": "stretches Zn–F"}, {"frequency_cm-1": 197, "symmetry": "Eu (⊥ c)", "relative_intensity": 4, "raman_active": false, "kinetic_energy": "F 75%, Zn 18%"}, {"frequency_cm-1": 210, "symmetry": "A2g", "relative_intensity": null, "raman_active": false, "kinetic_energy": "F 100%"}, {"frequency_cm-1": 216, "symmetry": "Eu (⊥ c)", "relative_intensity": 2, "raman_active": false, "kinetic_energy": "F 85%"}, {"frequency_cm-1": 226, "symmetry": "A2u (∥ c)", "relative_intensity": 5, "raman_active": false, "kinetic_energy": "F 79%, Ir 21%"}, {"frequency_cm-1": 232, "symmetry": "A1g", "relative_intensity": null, "raman_active": true, "kinetic_energy": "F 100%"}, {"frequency_cm-1": 264, "symmetry": "A1u", "relative_intensity": null, "raman_active": false, "kinetic_energy": "F 92%"}, {"frequency_cm-1": 271, "symmetry": "A1g", "relative_intensity": null, "raman_active": true, "kinetic_energy": "F 100%"}, {"frequency_cm-1": 291, "symmetry": "Eg", "relative_intensity": null, "raman_active": true, "kinetic_energy": "F 83%, Zn 17%", "motion": "stretches Zn–F"}, {"frequency_cm-1": 306, "symmetry": "A2g", "relative_intensity": null, "raman_active": false, "kinetic_energy": "F 54%, Zn 46%", "motion": "stretches Zn–F"}, {"frequency_cm-1": 314, "symmetry": "Eu (⊥ c)", "relative_intensity": 2, "raman_active": false, "kinetic_energy": "F 90%"}, {"frequency_cm-1": 336, "symmetry": "A1u", "relative_intensity": null, "raman_active": false, "kinetic_energy": "F 96%"}, {"frequency_cm-1": 339, "symmetry": "Eg", "relative_intensity": null, "raman_active": true, "kinetic_energy": "F 100%", "motion": "stretches Ir–F"}, {"frequency_cm-1": 343, "symmetry": "A2u (∥ c)", "relative_intensity": 5, "raman_active": false, "kinetic_energy": "F 81%", "motion": "stretches Zn–F"}, {"frequency_cm-1": 344, "symmetry": "Eu (⊥ c)", "relative_intensity": 9, "raman_active": false, "kinetic_energy": "F 80%", "motion": "stretches Zn–F"}, {"frequency_cm-1": 362, "symmetry": "Eg", "relative_intensity": null, "raman_active": true, "kinetic_energy": "F 99%", "motion": "stretches Ir–F"}, {"frequency_cm-1": 521, "symmetry": "Eu (⊥ c)", "relative_intensity": 100, "raman_active": false, "kinetic_energy": "F 82%, Ir 18%", "motion": "stretches Ir–F"}, {"frequency_cm-1": 546, "symmetry": "Eu (⊥ c)", "relative_intensity": 49, "raman_active": false, "kinetic_energy": "F 85%", "motion": "stretches Ir–F"}, {"frequency_cm-1": 548, "symmetry": "A2u (∥ c)", "relative_intensity": 80, "raman_active": false, "kinetic_energy": "F 84%, Ir 16%", "motion": "stretches Ir–F"}, {"frequency_cm-1": 622, "symmetry": "A2g", "relative_intensity": null, "raman_active": false, "kinetic_energy": "F 98%", "motion": "stretches Ir–F and Zn–F"}, {"frequency_cm-1": 633, "symmetry": "A1g", "relative_intensity": null, "raman_active": true, "kinetic_energy": "F 100%", "motion": "stretches Ir–F"}, {"frequency_cm-1": 648, "symmetry": "A1u", "relative_intensity": null, "raman_active": false, "kinetic_energy": "F 86%", "motion": "stretches Ir–F"}]}, "structure": {"cell": {"a": 4.929, "c": 9.323}, "sites": [["Zn", "2c", "1/3", "2/3", 0.25], ["Ir", "2b", 0, 0, 0], ["F", "12i", 0.011, 0.3246, 0.1228]], "relaxed_in": "r²SCAN", "starting_structure": "a calculated one from the Alexandria database"}, "ground_state": {"method": "r²SCAN", "program": "dft", "energy_above_hull_meV_per_atom": 6, "magnetic_order": "antiferromagnetic"}, "notes_on_the_results": {"notes": ["The second strongest line, at 548 cm⁻¹, is 80% as strong as the strongest, so a small error could make them change places.", "The Born charges, as means over directions and each element's atoms, are 2.69 for Zn, 3.65 for Ir and −1.06 for F. A line's dipole needn't follow from the mean Born charges, since their principal values run from −2.18 to −0.46 for F.", "The remaining notes are on the crystal's structure and ground state.", "The crystal lies 6 meV per atom above another structure of this formula, one built by analogy with a form of ZnRhF₆, in space group R-3.", "Without a U, the gap in r²SCAN of a compound with moments on an open d shell can be several times too narrow.", "Spin–orbit coupling takes the ground state's largest spin moment from 0.52 to 0.30 μB."]}, "run_times": {"this_property": ["r²SCAN finite-difference Γ-point phonons with their ground state (16 atoms, 256 k-points, spin-polarised): 4.6 min on 16 vCPUs (AMD EPYC).", "r²SCAN single point with Berry-phase polarisation, 9 runs (16 atoms, 256 k-points, spin-polarised): 16 to 76 s each on 16 vCPUs, summing to 7.7 min.", "HSE06 single point (16 atoms, 48 k-points, spin-polarised): 37 s on 16 vCPUs (Intel Xeon).", "HSE06 DFPT permittivity and Born charges with their ground state (16 atoms, 48 k-points, further k-points of its own for the field's response, spin-polarised): 9.3 min on 32 vCPUs (Intel Xeon).", "Together these used 8.4 vCPU-hours."]}}